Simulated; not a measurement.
{"formula": "ZrTi2Pd9", "space_group": "P4/mmm", "property": "orbital make-up of the electronic states", "method": {"name": "r²SCAN, with Löwdin's projections of the states", "program": "our DFT code", "known_error": "In our tests on 61 crystals, our DFT code and VASP agreed within 0.05 eV on a centre and 1 point on a share nine times in ten, but another choice of orbitals often changes a share by 10 to 60% of itself, and typically moves a centre by 0.1 eV, or by 0.3 for an early metal's d and 0.7 for a metal's p."}, "notes": ["Our DFT code projects the states on free atoms' orbitals, made orthogonal by Löwdin's method, and our own script averages over energy, so counts and shares are approximate.", "A shell's centre is the mean energy of the middle 80% of its filled states, over all its element's atoms, and its marks are the means around their 10% and 90% points. Its count includes its share of the bonds, so a formally empty shell has one too.", "Energies are from the Fermi level, and states are counted down to −12 eV, or −17 for Zr 4d and Ti 3d. A shell may have gaps between its marks, so its centre is a mean and needn't be a level. Weight in a distant band can pull a mark far out, and the centre too.", "Densities of states are of both spins, and are converged to about 5%, except beside narrow peaks and in dips. Those at the Fermi level are averaged over about 0.1 eV, so beside a steep edge they take in its tail.", "The rest of the states lies in shells that aren't named, such as most elements' outer s, or in no orbital, as between the atoms. Most metals' empty p shells aren't projected on, so their neighbours' counts and shares take in part of that weight."], "structure": {"cell": {"a": 3.932, "c": 11.766}, "sites": [["Zr", "1a", 0, 0, 0], ["Ti", "2g", 0, 0, 0.337], ["Pd", "1c", 0.5, 0.5, 0], ["Pd", "2e", 0, 0.5, 0.5], ["Pd", "2h", 0.5, 0.5, 0.3363], ["Pd", "4i", 0, 0.5, 0.1727]], "relaxed_in": "r²SCAN", "starting_structure": "a calculated one from the Alexandria database"}, "values": {"filled_shells": {"Zr 4d": {"electrons_per_atom": 2.8, "centre_eV": -3.89, "lower_mark_eV": -5.9, "upper_mark_eV": -1.4}, "Ti 3d": {"electrons_per_atom": 2.7, "centre_eV": -3.13, "lower_mark_eV": -5.6, "upper_mark_eV": -0.8}, "Pd 4d": {"electrons_per_atom": 9.3, "centre_eV": -3.91, "lower_mark_eV": -5.7, "upper_mark_eV": -1.9}}, "states_at_the_fermi_level_per_eV_per_atom": 0.3, "mean_states_per_eV_per_atom_in_ranges_from_the_fermi_level": {"−1.5 to 0 eV": 0.39, "−0.3 to 0 eV": 0.12, "0 to 0.3 eV": 1.33, "0 to 1.5 eV": 1.33}, "shares_at_the_fermi_level_percent": {"Ti 3d": 69, "Pd 4d": 15, "Zr 4d": 7, "the rest": 9}, "states_at_the_fermi_level_per_eV_per_atom_of_its_element": {"Zr 4d": 0.24, "Ti 3d": 1.23, "Pd 4d": 0.061}}, "ground_state": {"method": "r²SCAN", "program": "our DFT code", "energy_above_hull_meV_per_atom": 16, "magnetic_order": "none"}, "notes_on_the_results": {"notes": ["Within 1.5 eV of the Fermi level the density of states, per eV and atom and averaged over about 0.1 eV, is highest (2.26) at +0.30 eV. It stays above half of that from +0.12 to +1.03 eV. Within 1.5 eV of the Fermi level it is lowest (0.066) at −0.30 eV."]}, "run_times": {"this_property": ["Our DFT code, r²SCAN single point with density of states (12 atoms, 243 k-points, 1,734-point k-mesh for the density of states): 31 s on 16 vCPUs (Intel Xeon)."]}}